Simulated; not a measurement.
{"formula": "TlPdPu2S4", "space_group": "Cmcm", "property": "plasma frequency and Fermi velocity", "method": {"name": "r²SCAN", "program": "The DFT code and BoltzTraP2 26.3.1", "known_error": "In our tests on 28 metals, its plasma frequencies missed the measured ones by 13% in the median and were mostly too high, most of all in the magnets Fe and FeSn, at 1.7 and 2.6 times the measured."}, "notes": ["BoltzTraP2 interpolated the bands from 648 irreducible k-points. The sums over the Fermi surface are at 300 K, without spin–orbit coupling. The plasma frequency is Drude's, unscreened. All electrons are taken to have one mean free path λ, which isn't calculated. Correlations that make electrons heavier are left out.", "In reality an actinide's 5f bands are much changed by spin–orbit coupling and by correlation, which are left out, so these figures are only a rough guide wherever those bands reach the Fermi level.", "These are the figures of the magnetic order that is given, and can change much with that order.", "The remaining notes are on the crystal's structure and ground state.", "A partly filled 5f shell has several states in r²SCAN, and a calculation can end in one that is up to 0.1 eV per atom above the lowest, with another gap and another ranking of the magnetic orders. In our tests, r²SCAN's volumes for metals with moments on plutonium ran from 6% too small to 10% too large.", "The ground state's moments on plutonium are the spins alone, without the orbital moments that spin–orbit coupling brings. The real moments on plutonium, and their order, may be quite different, and in many such metals they vanish.", "DFT can miss strong correlation in the 5f bands of plutonium, so the real states at the Fermi level may be quite different.", "r²SCAN can give a metal moments that are too large, or that the real one lacks, and can choose the wrong order."], "caution": "The crystal's structure or ground state is in some doubt; see the notes after the results.", "structure": {"cell": {"a": 4.006, "b": 13.795, "c": 13.965}, "sites": [["Tl", "4c", 0, 0.1134, 0.25], ["Pd", "4c", 0, 0.8374, 0.25], ["Pu", "8f", 0, 0.3673, 0.0648], ["S", "4a", 0, 0, 0], ["S", "4c", 0, 0.4347, 0.25], ["S", "8f", 0, 0.264, 0.605]], "relaxed_in": "r²SCAN", "starting_structure": "a calculated one from the Alexandria database"}, "values": {"plasma_frequency_eV": 1.07, "rms_fermi_velocity_1e5_m_per_s": 1.25, "resistivity_times_mean_free_path_1e-16_ohm_m2": 66.6, "lowest_plasma_frequency_eV": 0.53, "highest_plasma_frequency_eV": 1.59, "resistivity_times_mean_free_path_along_best_axis_1e-16_ohm_m2": 31.4, "resistivity_times_mean_free_path_along_worst_axis_1e-16_ohm_m2": 243, "spin_polarisation_of_current_percent": 75}, "ground_state": {"method": "r²SCAN", "program": "dft", "energy_above_hull_meV_per_atom": 56, "magnetic_order": "ferrimagnetic"}, "notes_on_the_results": {"notes": ["The plasma frequency is 1.59 eV along a, 0.79 along c and 0.53 along b, with a root mean square of 1.07.", "The resistivity times λ is 31.4 × 10⁻¹⁶ Ω m² along a, 111 along c and 243 along b, with a harmonic mean of 66.6.", "The mean plasma frequency is 1.00 eV for the majority spin and 0.38 eV for the minority spin, which add in squares. In these sums the two spins have 0.61 and 0.06 states per eV and atom, with root-mean-square velocities of 1.23 and 1.43 × 10⁵ m/s. With one relaxation time, the current's spin polarisation is 75%, in favour of the majority spin.", "The remaining notes are on the crystal's structure and ground state.", "Spin–orbit coupling takes the ground state's density of states at the Fermi level from 0.66 to 0.86 per eV per atom. So large a change may come from a sharp peak, and is then unreliable."]}, "run_times": {"this_property": ["r²SCAN single point with band energies, 8 runs (16 atoms, 240 k-points, spin-polarised): from 8.2 min (bands at 124 k-points) to 12 min (bands at 320 k-points) on 16 vCPUs (Intel Xeon), summing to 79 min.", "BoltzTraP2, band interpolation and Boltzmann transport, 4 runs (16 atoms, 19 bands): from 2 s (50 irreducible k-points) to 6 s (648 irreducible k-points) on 4 vCPUs (AMD EPYC), summing to 17 s.", "Together these used 21 vCPU-hours."]}}